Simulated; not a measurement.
{"formula": "Ca3Cu2Zn4", "space_group": "C2/m", "property": "relaxed structure and formation energy", "method": {"name": "r²SCAN", "program": "dft", "known_error": "On alloys and other crystals with few anions or none in our tests, it missed measured formation enthalpies by 0.05 eV per atom and volumes by 1.5% on average. Its competing phases and elements may have used any of our builds. Put on one zero, their energies agreed within 0.13 meV per atom in nine of ten, but about one magnetic run in fifty ended in another state."}, "notes": ["A learned potential took the relaxation's first steps, and DFT finished it. No distortion of lower symmetry was looked for, except any that an order of spins or orbitals brings, so the crystal may be unstable against one.", "The hull is built from a list of measured and predicted phases of these elements, in the same method. Most of those were relaxed by a learned potential and then loosely by DFT, which in a few left the potential's cell as it was.", "In our tests the cohesive energies of 22 transition metals missed by 0.4 eV per atom on average, and a compound carries its elements' errors in proportion.", "The states at the Fermi level are averaged over about 0.1 eV.", "A label such as Ca1 counts that element's sites, in the structure's order.", "The formation energy is relative to fcc Ca, fcc Cu and hcp Zn.", "Our list of phases has no other structure of this formula, so none was compared."], "values": {"formation_energy_eV_per_atom": -0.206, "energy_above_hull_meV_per_atom": 46, "cohesive_energy_eV_per_atom": 2.42, "band_gap_eV": 0.0, "states_at_fermi_level_per_eV_per_atom": 0.55, "unenhanced_sommerfeld_coefficient_mJ_per_K2_per_mol_of_atoms": 1.31, "density_g_per_cm3": 4.57, "volume_Å3_per_atom": 20.55, "magnetic_order": "none", "dimensions_of_bonding": 3, "is_polar": false, "nearest_neighbours_Å": {"Cu–Zn": 2.45, "Ca–Cu": 3.04, "Ca–Zn": 3.04}, "neighbours": {"Ca1": "8 Zn (2 at 3.06, 4 at 3.14 and 2 at 3.42 Å) and 4 Cu at 3.61 Å", "Ca2": "4 Cu (1 at 3.04, 2 at 3.08 and 1 at 3.12 Å), 8 Zn at 3.04 to 3.25 Å and 1 Ca at 3.57 Å", "Cu": "4 Zn (1 at 2.45, 2 at 2.52 and 1 at 2.61 Å), 6 Ca (4 at 3.04 to 3.12 and 2 at 3.61 Å) and 2 Cu at 3.59 Å", "Zn1": "3 Cu (2 at 2.52 and 1 at 2.61 Å), 1 Zn at 2.77 Å and 6 Ca at 3.11 to 3.42 Å", "Zn2": "1 Cu at 2.45 Å, 2 Zn at 2.65 Å and 6 Ca at 3.04 to 3.14 Å"}, "lowest_mixture_of_other_formulas": [{"formula": "CaZn2", "space_group": "Imma", "share_of_atoms": 0.5, "formation_energy_eV_per_atom": -0.318, "structure_is_from": "the Materials Project"}, {"formula": "Ca3Cu4Zn2", "space_group": "C2/m", "share_of_atoms": 0.5, "formation_energy_eV_per_atom": -0.188, "structure_is_from": "OQMD"}], "energy_above_that_mixture_meV_per_atom": 46}, "structure": {"cell": {"a": 10.277, "b": 4.48, "c": 8.388, "beta": 106.74}, "sites": [["Ca", "2a", 0, 0, 0], ["Ca", "4i", 0.3669, 0, 0.3087], ["Cu", "4i", 0.3322, 0, 0.666], ["Zn", "4i", 0.1042, 0, 0.4258], ["Zn", "4i", 0.2762, 0, 0.9304]], "relaxed_in": "r²SCAN", "before_relaxation": {"source": "a calculated one from the Alexandria database", "space_group": "C2/m", "cell": {"a": 10.535, "b": 4.476, "c": 8.572, "beta": 109.18}, "sites": [["Ca", "2a", 0, 0, 0], ["Ca", "4i", 0.3601, 0, 0.3142], ["Cu", "4i", 0.3448, 0, 0.6797], ["Zn", "4i", 0.0983, 0, 0.4201], ["Zn", "4i", 0.2758, 0, 0.9332]]}}, "notes_on_the_results": {"notes": ["No lower state came from starting with parallel spins."]}, "run_times": {"relaxation_and_ground_state": ["The learned potential PET-MAD, first guess at the structure, which DFT may not use (9 atoms): 16 s on 4 vCPUs (AMD EPYC).", "r²SCAN single point, 2 runs (9 atoms): 11 s (192 k-points, light settings) and 15 s (50 k-points, spin-polarised) on 4 vCPUs (AMD EPYC).", "r²SCAN single point, 3 runs (9 atoms): from 10 s to 13 s (both of those: 192 k-points, spin-polarised, light settings) on 16 vCPUs (AMD EPYC), summing to 34 s.", "r²SCAN relaxation, 2 runs (9 atoms): 16 s (240 k-points, 6 steps) and 17 s (480 k-points, 4 steps) on 16 vCPUs (AMD EPYC).", "r²SCAN single point with band energies (9 atoms, 240 k-points, bands at 368 k-points): 25 s on 16 vCPUs (AMD EPYC).", "Together these used 27 vCPU-minutes."]}}